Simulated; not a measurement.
{"formula": "Zr2Ag2Al", "space_group": "Cmmm", "property": "plasma frequency and Fermi velocity", "method": {"name": "r²SCAN", "program": "The DFT code and BoltzTraP2 26.3.1", "known_error": "In our tests on 28 metals, its plasma frequencies missed the measured ones by 13% in the median and were mostly too high, most of all in the magnets Fe and FeSn, at 1.7 and 2.6 times the measured."}, "notes": ["BoltzTraP2 interpolated the bands from 2435 irreducible k-points. The sums over the Fermi surface are at 300 K, without spin–orbit coupling. The plasma frequency is Drude's, unscreened. All electrons are taken to have one mean free path λ, which isn't calculated. Correlations that make electrons heavier are left out."], "structure": {"cell": {"a": 3.031, "b": 21.492, "c": 3.003}, "sites": [["Zr", "4i", 0, 0.094, 0], ["Ag", "4j", 0, 0.305, 0.5], ["Al", "2c", 0.5, 0, 0.5]], "relaxed_in": "r²SCAN", "starting_structure": "a calculated one from the Alexandria database"}, "values": {"plasma_frequency_eV": 3.95, "rms_fermi_velocity_1e5_m_per_s": 4.72, "resistivity_times_mean_free_path_1e-16_ohm_m2": 16.0, "lowest_plasma_frequency_eV": 2.34, "highest_plasma_frequency_eV": 4.74, "resistivity_times_mean_free_path_along_best_axis_1e-16_ohm_m2": 10.9, "resistivity_times_mean_free_path_along_worst_axis_1e-16_ohm_m2": 43.7}, "ground_state": {"method": "r²SCAN", "program": "dft", "energy_above_hull_meV_per_atom": 92, "magnetic_order": "none"}, "notes_on_the_results": {"notes": ["The plasma frequency is 4.74 eV along a, 4.35 along c and 2.34 along b, with a root mean square of 3.95. On their own k-mesh, these sums have 0.52 states per eV and atom at the Fermi level.", "The resistivity times λ is 10.9 × 10⁻¹⁶ Ω m² along a, 13.6 along c and 43.7 along b, with a harmonic mean of 16.0."]}, "run_times": {"this_property": ["r²SCAN single point with band energies, 5 runs (5 atoms, 448 k-points): from 15 s (bands at 144 k-points) to 23 s (bands at 320 k-points) on 4 vCPUs (AMD EPYC), summing to 1.7 min.", "r²SCAN single point with band energies, 3 runs (5 atoms, 448 k-points): from 12 s (bands at 1,217 k-points) to 13 s (bands at 1,218 k-points) on 16 vCPUs (AMD EPYC), summing to 38 s.", "BoltzTraP2, band interpolation and Boltzmann transport, 4 runs (5 atoms, 5 bands): from 5 s (144 irreducible k-points) to 47 s (2,435 irreducible k-points) on 4 vCPUs (AMD EPYC), summing to 65 s.", "Together these used 21 vCPU-minutes."]}}